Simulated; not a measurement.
{"formula": "CaZnSnF6", "space_group": "P312", "property": "band gap", "method": {"name": "HSE06, without phonons or spin–orbit coupling, but for the values that name the coupling", "program": "dft", "known_error": "In our tests on ten ionic halides to which it gave 4 to 6 eV, HSE06 was 1.1 to 2.6 eV narrower than the measured band gap."}, "notes": ["HSE06's band edges were sought on its k-mesh, at points where the ground state's bands lie at or near their edges, and where its own levels pointed to a narrower gap. So a place that symmetry doesn't fix is usually taken from those bands, and is only rough.", "The change that spin–orbit coupling makes to the gap is from HSE06 made self-consistent with it.", "Coordinates of k are in the reciprocal axes of the conventional cell."], "structure": {"cell": {"a": 5.631, "c": 5.004}, "sites": [["Ca", "1a", 0, 0, 0], ["Zn", "1c", "1/3", "2/3", 0], ["Sn", "1f", "2/3", "1/3", 0.5], ["F", "6l", 0.0322, 0.3606, 0.2238]], "relaxed_in": "r²SCAN", "starting_structure": "a calculated one from the Alexandria database"}, "values": {"band_gap_eV": 4.87, "gap_type": "indirect", "valence_top_at": "near k = (0.67, −0.33, 0.25)", "conduction_bottom_at": "A", "least_direct_gap_eV": 5.14, "least_direct_gap_at": "A", "band_gap_with_spin_orbit_eV": 4.84, "least_direct_gap_with_spin_orbit_eV": 5.11}, "ground_state": {"method": "r²SCAN", "program": "dft", "energy_above_hull_meV_per_atom": 111, "band_gap_eV": 3.95, "band_gap_with_spin_orbit_eV": 3.91, "magnetic_order": "none"}, "run_times": {"this_property": ["HSE06 single point with band energies (9 atoms, 4×4×4 k-mesh, bands at 2 k-points): 36 s on 16 vCPUs (Intel Xeon).", "HSE06 single point (9 atoms, 36 k-points): 10 s on 16 vCPUs (AMD EPYC).", "HSE06+SOC single point (9 atoms, 36 k-points): 62 s on 16 vCPUs (Intel Xeon).", "Together these used 29 vCPU-minutes."]}}